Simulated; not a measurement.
{"formula": "Dy4N2Te3", "space_group": "P2_1/c", "property": "Bader charges", "method": {"name": "r²SCAN+rVV10, with Bader's analysis of the density", "program": "our DFT code", "known_error": "In our tests on ten compounds of lanthanides with 4f in the core, our DFT code's charge on the lanthanide was 0.03 to 0.08 e higher than VASP's, and no other element's differed by more."}, "notes": ["A Bader charge is not an oxidation state: in a salt it's usually smaller, and in an alloy it also counts how the atoms share the space.", "Our own script averages the atoms' charges, and gives any maximum of the density on a bond between two like atoms of a non-metal or metalloid to those atoms.", "The values leave out spin–orbit coupling.", "The remaining notes are on the crystal's structure and ground state.", "Dy is calculated as trivalent, with its 4f electrons held in the core, so their moment and levels are left out. Its PAW file is pslibrary's, regenerated with an added f projector that was set by agreement with VASP.", "The gap in r²SCAN+rVV10 is typically 20 to 30% too narrow, by our tests.", "With spin–orbit coupling a gap in r²SCAN+rVV10 is usually too narrow, so it needn't be nearer the real one than the gap without.", "The ground state's values with spin–orbit coupling are our DFT code's without it, plus the changes that VASP finds in r²SCAN, since our DFT code can't add it with our PAW files that hold 4f electrons in the core."], "caution": "The crystal's structure or ground state is in some doubt; see the notes after the results.", "values": {"mean_charges_e": {"Dy": 1.86, "N": -1.79, "Te": -1.29}, "mean_basin_volumes_Å3": {"Dy": 17.0, "N": 17.2, "Te": 42.5}}, "structure": {"cell": {"a": 7.205, "b": 11.669, "c": 12.939, "beta": 122.19}, "sites": [["Dy", "4e", 0.062, 0.1585, 0.3886], ["Dy", "4e", 0.135, 0.1041, 0.1652], ["Dy", "4e", 0.2258, 0.6398, 0.8606], ["Dy", "4e", 0.2958, 0.0838, 0.8142], ["N", "4e", 0.0189, 0.0116, 0.2697], ["N", "4e", 0.086, 0.2397, 0.7459], ["Te", "4e", 0.2216, 0.6531, 0.6016], ["Te", "4e", 0.3556, 0.5179, 0.1039], ["Te", "4e", 0.4446, 0.1631, 0.0719]], "relaxed_in": "r²SCAN+rVV10", "starting_structure": "a calculated one from the Materials Project"}, "ground_state": {"method": "r²SCAN+rVV10", "program": "our DFT code", "energy_above_hull_meV_per_atom": 3, "magnetic_order_without_4f_moments": "none"}, "notes_on_the_results": {"notes": ["The remaining notes are on the crystal's structure and ground state.", "The ground state's band edges weren't searched for again with spin–orbit coupling, so its gap with that may be too wide."]}, "run_times": {"this_property": ["Our DFT code, r²SCAN+rVV10 single point with Bader charges (36 atoms, 54 k-points): 55 s on 16 vCPUs (AMD EPYC)."]}}